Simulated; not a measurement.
{"material": "amorphous Sn₄₅Zn₂₃Ge₂₁Si₁₁ oxide", "nominal_atomic_percent": {"Ge": 7.58, "O": 63.9, "Si": 3.97, "Sn": 16.25, "Zn": 8.3}, "how_its_cells_were_made": "The learned potential PET-MAD-S 1.6 cooled 6 melts of about 99 atoms (starting temperature 3300 to 3900 K) at 72 to 86 K/ps, with its pressure corrected to DFT's, to 45% of their starting temperature, and then to 300 K in a few ps. VASP, in r²SCAN+rVV10 without spin, then relaxed each glass's atoms and volume at 0 K. Springs kept the hot anions from pairing. So fast a quench leaves more disorder than a real glass has, and the composition may really crystallise or unmix.", "cell": "Number 1 of 6. One cell's values scatter about the glass's.", "atoms_in_the_cell": {"Ge": 8, "O": 64, "Si": 4, "Sn": 16, "Zn": 8}, "structure": {"method": "A learned potential's quench, last relaxed in r²SCAN+rVV10 by our DFT code.", "cubic_cell_side_angstrom": 11.016, "positions_angstrom": {"Ge": [[1.11, 10.54, 8.89], [5.93, 3.09, 8.94], [10.45, 1.88, 1.92], [9.91, 0.9, 7.35], [0.81, 6.35, 3.25], [10.65, 3.84, 4.63], [7.62, 2.91, 4.17], [0.84, 10.28, 1.05]], "O": [[1.17, 6.7, 10.43], [8.66, 5.12, 7.75], [7.6, 5.3, 0.62], [10.0, 6.21, 1.02], [0.41, 2.77, 3.08], [4.86, 0.84, 0.18], [7.2, 10.29, 2.1], [10.4, 10.93, 8.81], [9.88, 3.26, 0.9], [10.36, 5.15, 3.41], [4.85, 10.43, 8.65], [4.16, 7.93, 7.53], [3.69, 4.89, 6.28], [8.11, 7.69, 2.11], [6.0, 10.18, 5.97], [8.53, 9.84, 4.2], [5.15, 5.59, 4.3], [5.98, 4.45, 7.94], [3.62, 1.96, 5.82], [8.5, 0.0, 6.84], [9.22, 2.87, 4.9], [1.97, 5.87, 4.48], [4.13, 2.7, 9.04], [7.84, 5.77, 4.26], [7.06, 8.91, 8.0], [5.85, 6.66, 9.39], [3.08, 9.06, 4.6], [0.36, 0.78, 6.4], [7.82, 3.73, 2.6], [4.55, 9.41, 2.39], [6.26, 9.01, 0.06], [1.6, 9.22, 7.91], [9.8, 7.83, 9.04], [6.38, 8.0, 4.22], [3.72, 5.18, 0.09], [6.33, 3.36, 5.21], [1.43, 5.37, 1.85], [6.44, 6.73, 6.33], [8.03, 3.24, 9.49], [0.07, 7.84, 3.49], [1.56, 9.98, 10.49], [2.16, 0.91, 8.56], [3.67, 3.83, 3.09], [5.9, 3.55, 10.72], [7.68, 10.92, 9.58], [10.44, 4.54, 9.45], [1.24, 3.34, 5.34], [3.53, 8.12, 10.21], [5.33, 6.65, 1.7], [0.52, 0.98, 0.92], [1.97, 10.04, 2.34], [0.93, 6.67, 7.47], [1.63, 3.45, 0.06], [10.66, 5.13, 5.98], [9.57, 0.64, 2.78], [9.21, 7.94, 6.1], [9.8, 2.6, 7.72], [3.17, 5.76, 8.57], [1.71, 3.66, 7.91], [7.21, 1.23, 3.89], [2.72, 7.49, 2.46], [7.82, 1.43, 0.95], [10.42, 9.28, 1.05], [6.37, 1.86, 7.82]], "Si": [[3.1, 9.04, 3.01], [6.45, 6.41, 4.74], [9.24, 3.87, 8.58], [8.11, 0.08, 3.23]], "Sn": [[6.6, 0.04, 0.26], [9.88, 6.6, 7.36], [4.96, 6.03, 7.52], [7.83, 3.28, 0.49], [0.19, 4.86, 0.22], [6.22, 8.43, 2.12], [8.57, 5.75, 2.41], [4.41, 3.57, 4.91], [7.57, 8.91, 5.8], [1.66, 5.14, 6.38], [5.67, 5.59, 0.06], [2.83, 4.06, 9.61], [2.2, 7.56, 8.8], [6.62, 10.98, 7.78], [1.91, 1.98, 6.78], [5.3, 8.6, 9.32]], "Zn": [[8.77, 9.4, 9.04], [2.07, 3.46, 2.19], [4.32, 9.17, 5.94], [9.61, 8.74, 2.85], [10.42, 7.73, 10.87], [3.84, 0.79, 9.65], [3.73, 5.9, 3.08], [2.81, 6.92, 0.61]]}}, "density": {"method": "The volume that VASP's r²SCAN+rVV10 gave after the learned potential's quench.", "known_error": "It was 4% from the measured density (root mean square) in 45 oxide glasses and dense films.", "g_per_cm3": 5.14}, "thermal_conductivity": {"method": "Calculated by the harmonic theory of Allen and Feldman, in r²SCAN+rVV10 without spin, by our plane-wave PAW DFT code. That relaxed the cell's atoms again at its volume, to 0.003 eV/Å, and found its force constants by perturbation theory, at 500 eV and Γ. They were interpolated to 4×4×4 wavevectors, with the long-ranged forces of the Born charges. A mode's diffusivity sums its couplings to the others by the heat flux, and we gave that sum's delta function a Gaussian's standard deviation of 1.1 meV, which is four spacings of the lower half of the modes. The modes have Bose–Einstein statistics, and the structure is frozen at every temperature. Anharmonicity, the long free paths of sound waves, any electrons' heat and a film's interfaces are left out.", "known_error": "It usually reads low, and it failed its check on films. For about 55 bulk oxide glasses at room temperature, it gave a median 0.8 of the measured value, and 0.65 to 1.1 for eight in ten. About a quarter of those were measured as diffusivities, which we multiplied by our own heat capacities. For 19 oxide and nitride films the median was 0.8 too, but that range was 0.5 to 1.6, and it predicted the changes between one laboratory's films no better than assuming none. In–Zn and In–Ga–Zn oxides read 0.45 to 0.75, and no oxide of Hf or Zr could be checked. Other temperatures are nearly unchecked, and the cold values can be much lower still, as Si₃N₄'s was at 100 K.", "at_300_k_w_per_m_k": 0.635, "along_x_y_and_z_at_300_k_w_per_m_k": [0.656, 0.663, 0.585], "by_temperature_w_per_m_k": {"100 K": 0.373, "150 K": 0.48, "200 K": 0.551, "250 K": 0.6, "300 K": 0.635, "400 K": 0.678, "500 K": 0.703, "600 K": 0.718}}, "dielectric_response": {"method": "Perturbation theory in r²SCAN+rVV10 by our DFT code, on a shifted 2×2×2 mesh, with the ions' part from the harmonic modes at Γ. One soft mode can dominate that part in a cell.", "known_error": "These weren't themselves checked against measurements. In 356 oxide cells both constants were a median 2% above those of a method in VASP, whose static constant erred by about 25% against measured oxides. That one was 1.6 to 1.8 times too high for five of nine films with much La or Zr, and only 0.4 to 0.6 of the four highest measured constants, those of Nb₂O₅, SrTa₂O₆, LaLuO₃ and a bismuth borate.", "electronic_dielectric_constant": 3.49, "static_dielectric_constant": 11.8, "mean_born_charges_e": {"Ge": 3.54, "O": -1.9, "Si": 3.43, "Sn": 3.9, "Zn": 2.11}}, "run_times": ["r²SCAN+rVV10 relaxation, perturbation theory with a field and Allen–Feldman sums in our DFT code (100 atoms): 674 s on 16 vCPUs (AMD EPYC)."]}